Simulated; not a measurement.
{"formula": "CaAg2NiF6", "space_group": "Pmmn", "property": "effective masses", "method": {"name": "r²SCAN+U without spin–orbit coupling or phonons, as the bare bands' conductivity masses, averaged over each edge's carriers at 300 K", "program": "The DFT code and BoltzTraP2 26.3.1"}, "notes": ["A carrier's mass is the harmonic mean over directions.", "The distance to the next band is the least at one k-point, among the states within 0.1 eV of the edge.", "A density-of-states mass is that of one band with both spins which would hold as many carriers.", "The moments are held in their order, which a real crystal may have lost at 300 K. Another order, even of nearly the same energy, can halve or double a heavy mass.", "Values are capped at 50 mₑ. A heavier mass is only rough, and the interpolation's noise can make it far too light.", "These masses can depend strongly on the U, and with the same U two codes differed by a quarter in one of our tests. Real carriers in such a crystal may hop as small polarons, which are left out.", "Coordinates of k are in the reciprocal axes of the conventional cell.", "The remaining notes are on the crystal's structure and ground state.", "In our tests on five chlorides and bromides, the gap in r²SCAN with a U was up to 1.5 eV too narrow. We have tested no fluoride, whose gap may be several eV too narrow.", "r²SCAN+U can choose the wrong magnetic order, or give one to a crystal that really has none."], "caution": "Some of these results are doubtful; see the notes after them.", "structure": {"origin_choice": 2, "cell": {"a": 5.736, "b": 8.232, "c": 6.171}, "sites": [["Ag", "4e", 0.25, 0.0461, 0.178], ["Ca", "2a", 0.25, 0.25, 0.696], ["Ni", "2b", 0.25, 0.75, 0.7973], ["F", "4e", 0.25, 0.5096, 0.7922], ["F", "4f", 0.0138, 0.25, 0.4121], ["F", "4f", 0.5168, 0.25, 0.9609]], "relaxed_in": "r²SCAN+U (U = 2.4 eV on Ni)", "starting_structure": "a calculated one from the Alexandria database"}, "values": {"electron_mass_mₑ": 0.55, "electron_masses_by_direction_mₑ": {"along b": 0.54, "along a": 0.56, "along c": 0.56}, "electron_density_of_states_mass_mₑ": 0.45, "effective_density_of_conduction_states_at_300_K_per_cm3": 7.5e+18, "conduction_bottom_at": "Γ", "distance_to_the_next_conduction_band_of_its_spin_eV": 1.99, "distance_to_the_conduction_bottom_of_the_other_spin_eV": 0.02, "hole_mass_mₑ": 16, "hole_masses_by_direction_mₑ": {"along a": 8.8, "along b": 20, "along c": "over 50"}, "hole_density_of_states_mass_mₑ": 18, "effective_density_of_valence_states_at_300_K_per_cm3": 1.9e+21, "valence_top_at": "near k = (0.4, 0, 0.47)", "distance_to_the_next_valence_band_of_its_spin_eV": 0.0, "distance_to_the_valence_top_of_the_other_spin_eV": 0.14}, "ground_state": {"method": "r²SCAN+U", "program": "dft", "energy_above_hull_meV_per_atom": 95, "magnetic_order": "ferromagnetic", "kind_of_order_is_decided_in_this_method": false}, "notes_on_the_results": {"notes": ["Holes, whose edge lies at a point near k = (0.4, 0, 0.47): 8.83 mₑ along a, 19.7 along b and 54 along c, with a harmonic mean of 16.5. Their density-of-states mass, that of one band with both spins which would hold as many carriers as all their valleys do, is 17.8 mₑ. At the edge's own wavevector, the next band of its spin lies 0.04 eV lower. Among the states within 0.1 eV of the edge, that vertical distance falls to zero. The other spin's edge lies about 0.14 eV lower.", "HSE06 puts the valence top near k = (0.24, 0.02, 0.07), so the holes' masses may differ from these.", "The remaining notes are on the crystal's structure and ground state.", "The magnetic order is undecided, since the lowest states are too close to rank with confidence."], "on_the_method": {"known_error": "We have no test on magnets or on bands as narrow as its holes', whose masses depend strongly on the functional and the U, and whose real carriers often hop as small polarons."}}, "run_times": {"this_property": ["r²SCAN+U single point with band energies, 6 runs (20 atoms, 144 k-points, spin-polarised): from 17 s (bands at 1 k-point) to 59 s (bands at 320 k-points) on 16 vCPUs, summing to 3.8 min.", "BoltzTraP2, band interpolation and Boltzmann transport (20 atoms, 31 bands, 387 irreducible k-points): 13 s on 4 vCPUs (AMD EPYC).", "Together these used 62 vCPU-minutes."]}}